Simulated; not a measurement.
{"formula": "YFe2", "space_group": "Fd-3m", "property": "relaxed structure and ground state", "method": {"name": "optB86b-vdW", "program": "VASP 6.6.1", "in_general": "The crystal is relaxed with density functional theory in VASP, a plane-wave PAW code, using optB86b-vdW, a nonlocal van der Waals functional, with spin. DFT starts from a learned potential's guess (PET-MAD or PET-OMat) where that lies near the starting structure, and from the starting structure too where the guess goes far. A few collinear magnetic orders are tried wherever a moment survives, and the relaxation keeps the starting symmetry unless such an order lowers it. All this is at 0 K, for perfectly ordered crystals, without zero-point energy, spin–orbit coupling or a Hubbard U. VASP gives the energies, forces and stresses, and our own optimiser moves the atoms and the cell, with the stress corrected for the finite cutoff.", "caveats": ["This functional's exchange is a GGA's, which makes a magnetic insulator's gap far too narrow, or closes it. In our test rev-vdW-DF2 gave NiCl₂ 1.0 eV, where HSE06 gave 4.2."]}, "notes": ["This functional's exchange is a GGA's, which makes a magnetic insulator's gap far too narrow, or closes it. In our test rev-vdW-DF2 gave NiCl₂ 1.0 eV, where HSE06 gave 4.2."], "structure": {"origin_choice": 2, "cell": {"a": 7.182}, "sites": [["Y", "8a", 0.125, 0.125, 0.125], ["Fe", "16d", 0.5, 0.5, 0.5]], "relaxed_in": "optB86b-vdW", "starting_structure": "a calculated one from the Materials Project", "before_relaxation": {"space_group": "Fd-3m", "origin_choice": 2, "cell": {"a": 7.349}, "sites": [["Y", "8a", 0.125, 0.125, 0.125], ["Fe", "16d", 0.5, 0.5, 0.5]]}}, "values": {"volume_Å3_per_atom": 15.44, "density_g_per_cm3": 7.19, "band_gap_eV": 0.0, "magnetic_order": "ferromagnetic", "net_spin_moment_μB_per_formula_unit": 2.93, "largest_atomic_spin_moment_μB": 1.78}, "notes_on_the_results": {"notes": ["Relaxed YFe₂: space group Fd-3m, 6 atoms in the primitive cell, 15.44 Å³ per atom, 7.19 g/cm³", "Neighbours: Y has 12 Fe at 2.98 Å and 4 Y at 3.11 Å. Fe has 6 Fe at 2.54 Å and 6 Y at 2.98 Å [icosahedron].", "Elemental Fe couldn't be calculated in optB86b-vdW, so there is no formation energy.", "Magnetism: ferromagnetic, with a net moment of 2.93 μB per formula unit (μ₀M = 0.737 T). The moments within atomic spheres, whose radii are about 0.4 of each atom's shortest bond and so grow with it, are Y −0.29, Fe 1.78 μB. The opposed moments on Y are too small to count in the order's name, and over 0.5 μB they would make it ferrimagnetic.", "This is the lowest state found from 11 collinear starts. On the structure relaxed from parallel spins, rougher runs with fewer k-points give the states these energies in meV per Fe, by the share of Fe–Fe pairs that are opposed: parallel, 0; 1/4 at 2.54 Å and half at 4.40 Å, +84; 1/3 at 2.54 Å and 2/3 at 4.40 Å, +105; 2/3 at 2.54 Å and 2/3 at 4.40 Å (1.3 μB on Fe), +165. With each relaxed and with the full k-points, the best other state lies 83 meV per Fe higher. The list leaves out further states, from +185 up.", "Band gap (optB86b-vdW): none, so it is a metal. The density of states at the Fermi level, averaged over about 0.1 eV, is 1.01 per eV per atom. Its spin polarisation is 14%, in favour of the majority spin."]}, "run_times": {"this_calculation": ["VASP, optB86b-vdW single point, 16 runs: from 38 s (6 atoms, 4×4×4 k-mesh, spin-polarised, light settings) to 12 min (12 atoms, 256 k-points, spin-polarised) on 16 vCPUs, summing to 52 min.", "The learned potential PET-OMat, finite-difference Hessian to precondition DFT's relaxation, 2 runs: 10 s (6 atoms) and 10 s (12 atoms) on 4 vCPUs (AMD EPYC).", "VASP, optB86b-vdW relaxation, 2 runs (spin-polarised): 5.9 min (6 atoms, 6×6×6 k-mesh, 3 steps) and 3.8 h (12 atoms, 108 k-points, 24 steps) on 16 vCPUs (AMD EPYC).", "VASP, optB86b-vdW single point with band energies (6 atoms, 8×8×8 k-mesh, bands at 68 k-points, spin-polarised): 2.5 min on 16 vCPUs (AMD EPYC).", "Together these used 77 vCPU-hours."]}}